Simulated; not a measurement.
{"formula": "Mg2CdTe3", "space_group": "Cc", "property": "band gap under pressure", "method": {"name": "r²SCAN+rVV10, from cells of slightly less and more volume with the shape and atoms relaxed, at 0 K", "program": "dft", "known_error": "In our tests of r²SCAN on nine mostly stiff crystals without moments, the gap's dE/d ln V was on average 1.0 eV from the measured one and its dE/dP 7 meV per GPa, though a soft crystal's error per GPa can be many times that."}, "notes": ["The slopes leave out spin–orbit coupling, which can change them.", "The remaining notes are on the crystal's structure and ground state.", "The gap in r²SCAN+rVV10 is typically 20 to 30% too narrow, by our tests.", "With spin–orbit coupling a gap in r²SCAN+rVV10 is usually too narrow, so it needn't be nearer the real one than the gap without."], "values": {"gap_slope_with_pressure_meV_per_GPa": 106, "gap_slope_with_log_volume_eV": -4.21, "least_direct_gap_slope_with_log_volume_eV": -4.21, "hydrostatic_bulk_modulus_GPa": 39.8}, "structure": {"cell": {"a": 7.914, "b": 13.713, "c": 7.921, "beta": 109.45}, "sites": [["Mg", "4a", 0, 0.0831, 0], ["Mg", "4a", 0.0017, 0.2495, 0.5001], ["Cd", "4a", 0.0016, 0.4161, 1.0007], ["Te", "4a", 0.3733, 0.0853, 0.122], ["Te", "4a", 0.3748, 0.2524, 0.6272], ["Te", "4a", 0.3806, 0.4166, 0.1272]], "relaxed_in": "r²SCAN+rVV10", "starting_structure": "a calculated one from the Alexandria database"}, "ground_state": {"method": "r²SCAN+rVV10", "program": "dft", "energy_above_hull_meV_per_atom": 2, "band_gap_eV": 2.4, "band_gap_with_spin_orbit_eV": 2.14, "magnetic_order": "none"}, "notes_on_the_results": {"notes": ["With 2% less and more volume (steps of 0.02 in ln V), and the shape and atoms relaxed, the pressure changes by +0.83 and −0.76 GPa, which is a bulk modulus of 39.8 GPa. Each 1% of volume changes a by 0.33%, b by 0.34% and c by 0.32%, and the angles too.", "The r²SCAN+rVV10 gap changes by +85 meV when squeezed and by −84 meV when stretched, so dE/d ln V is −4.21 eV and dE/dP is 105.8 meV per GPa.", "The gap stays direct, so the least direct gap has nearly the same slope."]}, "run_times": {"this_property": ["r²SCAN+rVV10 relaxation in a fixed cell, 7 runs (12 atoms, 96 k-points): from 16 s (1 step) to 40 s (3 steps) on 16 vCPUs (AMD EPYC), summing to 3.5 min.", "r²SCAN+rVV10 single point with band energies, 3 runs (12 atoms, 3×3×3 k-mesh, bands at 48 k-points): 14 to 16 s each on 16 vCPUs (AMD EPYC), summing to 44 s.", "Together these used 68 vCPU-minutes."]}}